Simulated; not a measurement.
{"formula": "Tl2BiScS4", "space_group": "P2/m", "property": "spin–orbit splittings at the band edges", "method": {"name": "r²SCAN with spin–orbit coupling", "program": "dft", "known_error": "In our tests on 11 semiconductors with no atom heavier than tellurium, r²SCAN's split-off energies were typically 5% under the measured ones (in Carrier and Wei, arXiv:cond-mat/0403409), while its gaps are usually too narrow, and its spin splittings have had only one test against measurement (Sakano et al., arXiv:1205.3005)."}, "notes": ["The bands, and so the gap, were made self-consistent with spin–orbit coupling, with no atom moved.", "The crystal has an inversion, which with time reversal keeps every level twofold, so no band's spins are split.", "Coordinates of k are in the reciprocal axes of the conventional cell.", "The remaining notes are on the crystal's structure and ground state.", "Without spin–orbit coupling, the gap in r²SCAN+rVV10 of a compound of Pb, Bi or Po can be far wider than the real one, as it is in PbTe and Bi₂Te₃.", "With spin–orbit coupling a gap in r²SCAN+rVV10 is usually too narrow, so it needn't be nearer the real one than the gap without."], "caution": "Some of these results are doubtful; see the notes after them.", "structure": {"cell": {"a": 6.872, "b": 3.921, "c": 7.717, "beta": 106.79}, "sites": [["Tl", "1a", 0, 0, 0], ["Tl", "1e", 0.5, 0.5, 0], ["Bi", "1f", 0, 0.5, 0.5], ["Sc", "1g", 0.5, 0, 0.5], ["S", "2m", 0.2544, 0, 0.704], ["S", "2n", 0.2855, 0.5, 0.3057]], "relaxed_in": "r²SCAN+rVV10", "starting_structure": "a calculated one from the Alexandria database"}, "values": {"r²SCAN_gap_without_the_coupling_eV": 0.86, "r²SCAN_gap_with_the_coupling_eV": 0.45, "valence_top_at": "zone-boundary point k = (0, 0, 0.5)", "conduction_bottom_at": "zone-boundary point k = (0.5, 0.5, −0.5)", "valence_spin_splitting_meV": 0, "valence_spin_splitting_coefficient_α_eV_Å": 0, "conduction_spin_splitting_meV": 0, "conduction_spin_splitting_coefficient_α_eV_Å": 0}, "ground_state": {"method": "r²SCAN+rVV10", "program": "dft", "energy_above_hull_meV_per_atom": 15, "magnetic_order": "none"}, "notes_on_the_results": {"notes": ["In so narrow a gap the coupling may have inverted the bands, which this calculation doesn't check.", "Without the coupling, the conduction edge at the zone-boundary point k = (0.5, 0.5, −0.5) has three levels within 1.18 eV. With it, the second pair of levels there lies 642 meV higher than the first, and the third 1.59 eV higher. The closest fit to one threefold level has a split-off energy of 793 meV. That doesn't count as a value, since levels so far apart may be unrelated, and fit by chance.", "Without the coupling, the valence edge isn't a threefold level that lies clear of the other bands, so it gets no split-off energy."]}, "run_times": {"this_property": ["r²SCAN single point, 2 runs (8 atoms): 14 s (50 k-points) and 26 s (200 k-points) on 4 vCPUs (Intel Xeon).", "r²SCAN single point with band energies, 2 runs (8 atoms, 50 k-points): 18 s (bands at 31 k-points) and 27 s (bands at 117 k-points) on 4 vCPUs (Intel Xeon).", "r²SCAN+SOC single point with band energies (8 atoms, 50 k-points, with a search for the band edges over many further k-points): 5 s on 16 vCPUs (AMD EPYC).", "Together these used 7.0 vCPU-minutes."]}}